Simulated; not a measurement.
{"formula": "CsAuBr3", "space_group": "I4/mmm", "property": "the gap, split-off energies, and Rashba and valley splittings of an insulator", "method": {"name": "a study of the band edges with spin–orbit coupling, starting from the crystal as relaxed in r²SCAN+rVV10", "program": "dft", "settings": {"functional": "r2SCAN"}, "run_in": "r²SCAN with spin–orbit coupling", "as_run": ["The DFT code calculated the crystal again in r²SCAN with spin–orbit coupling, self-consistently and with no atom moved."], "in_general": "The DFT code finds the band edges self-consistently with spin–orbit coupling, on the ground state's structure. A Rashba or other linear coefficient is half the slope at which the spins' branches part, from where time reversal joins them. In r²SCAN, split-off energies lie typically 5% under the measurements in Carrier and Wei (arXiv:cond-mat/0403409). One giant Rashba splitting matches Sakano's photoemission (arXiv:1205.3005). The gaps are too narrow. The DFT code gives the levels and spins. Our own scripts take their differences and slopes, and take the crystal field out of a split-off energy by Hopfield's model."}, "notes": ["The DFT code calculated the crystal again in r²SCAN with spin–orbit coupling, self-consistently and with no atom moved.", "The crystal has an inversion, which with time reversal keeps every level twofold, so no band's spins are split."], "values": {"band_gap_with_spin–orbit_coupling_in_r²SCAN_in_eV": 0.41, "split-off_energy_of_the_valence_edge_in_r²SCAN_in_eV": null, "spin_splitting_at_the_valence_edge_in_r²SCAN_in_meV": 0, "linear_coefficient_of_the_valence_edge's_spin_splitting_in_r²SCAN_in_eV_Å": 0, "share_of_Rashba's_pattern_in_the_valence_edge's_spins_in_r²SCAN_in_%": 0, "share_of_the_valence_edge's_spins_on_one_axis_in_r²SCAN_in_%": null, "overall_share_of_the_valence_edge's_spins_on_one_axis_in_r²SCAN_in_%": null, "split-off_energy_of_the_conduction_edge_in_r²SCAN_in_eV": null, "spin_splitting_at_the_conduction_edge_in_r²SCAN_in_meV": 0, "linear_coefficient_of_the_conduction_edge's_spin_splitting_in_r²SCAN_in_eV_Å": 0, "share_of_Rashba's_pattern_in_the_conduction_edge's_spins_in_r²SCAN_in_%": 0, "share_of_the_conduction_edge's_spins_on_one_axis_in_r²SCAN_in_%": null, "overall_share_of_the_conduction_edge's_spins_on_one_axis_in_r²SCAN_in_%": null, "valley_splitting_of_the_valence_edge_in_r²SCAN_in_meV": 0}, "structure": {"cell": {"a": 7.677, "c": 11.26}, "sites": [["Cs", "4d", 0, 0.5, 0.25], ["Au", "2a", 0, 0, 0], ["Au", "2b", 0, 0, 0.5], ["Br", "4e", 0, 0, 0.2174], ["Br", "8h", 0.2704, 0.2704, 0]], "relaxed_in": "r²SCAN+rVV10", "starting_structure": "a calculated one from the Materials Project"}, "notes_on_the_results": {"notes": ["Band gap with the coupling: 0.41 eV, indirect, from a point near k = (0.41, 0, 0.01) to a point near k = (0.49, 0, 0.05), against 0.42 eV without it. At the conduction edge's k-point the direct gap is only 64 meV wider. Here k is in the reciprocal axes of the conventional cell.", "Without the coupling, neither edge is a threefold level that lies clear of the other bands, so no split-off energy is given."]}, "run_times": {"this_calculation": ["r²SCAN single point, 2 runs (10 atoms): 5 s (3×3×3 k-mesh) and 8 s (5×5×5 k-mesh) on 4 vCPUs (AMD EPYC).", "r²SCAN single point with band energies, 4 runs (10 atoms, 75 k-points): from 7 s (bands at 11 k-points) to 13 s (bands at 60 k-points) on 4 vCPUs (AMD EPYC), summing to 41 s.", "r²SCAN+SOC single point with band energies (10 atoms, 75 k-points, with a search for the band edges over many further k-points): 19 s on 16 vCPUs (AMD EPYC).", "Together these used 8.7 vCPU-minutes."]}}